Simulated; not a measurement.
{"material": "amorphous SiO₂/largely crystalline HfO₂ with an oxide layer of 75% Ce and 25% Ga", "family": "dipole layers between amorphous silica and largely crystalline hafnia", "design": {"dopant": "Ce", "codopant": "Ga", "share": 25}, "added_cations_1e14_per_cm2": {"Ce": 5.44, "Ga": 1.81}, "method": "Learned potentials made this structure. NEP89 quenched the two films, and PET-MAD relaxed them, and then, with every mass set to 25 u, melted the middle of the stack at 5000 K, held it at 3200 K for 4.5 ps, cooled it to 1400 K in 9 ps and then to 100 K, and relaxed it. r²SCAN at 500 eV (PAW, Γ point, dipole correction) then relaxed it for up to 12 steps, towards 0.12 eV/Å. Atoms tagged 0 stayed where the potentials put them, and those tagged 2 moved as one body. The undoped stacks' and crystalline oxides' values were calculated beforehand in the DFT code, with the same PAW files. A threshold shift is the vacuum step of a blank, which is the same stack with a layer of HfO₂, less this stack's.", "check_against_measurements": "This method missed its check: for six elements, differences between mean shifts were 0.32 V off, where 0.25 was allowed and predicting no change gives 0.44. That supports a large change's direction, and not its size. The other quantities are unchecked. No measured shift was compared for Ce. No measured shift was compared for Ga.", "limits": "There is no silicon channel, gate metal or fixed charge, and the layer was put at the interface by hand. The potentials have no explicit long-range electrostatics. PET-MAD's energies favour large dipoles more than r²SCAN's do, so it probably exaggerates differences between layers. The slab's free faces can set its gap. The melt's height is fixed by an assumed volume for each oxide, which the added thickness mostly repeats.", "note": "This is one small glass. Its step scatters from glass to glass by 0.6 to 1.2 V, depending on the layer, so only the mean of many is a prediction. A state's shares are as the DFT code divides it among the atoms, and another division would give other shares.", "zero_of_the_shifts": "The blank only adds HfO₂ to HfO₂, which should shift nothing, yet its vacuum step lies 0.26 ± 0.05 V from that of the stack with no layer, for an unknown cause. So the zero of these shifts is unsure by about that much, and those from the blank were mostly more negative than the measured ones.", "threshold_shift_of_all_cells_V": {"mean": -0.463, "standard_error": 0.065, "cells": 123, "mean_from_the_stack_with_no_layer": -0.201}, "r2SCAN": {"vacuum_step_hafnia_less_silica_eV": -1.287, "slab_gap_eV": 1.092, "highest_filled_state_shares": {"O": 0.93, "Si": 0.0, "Hf": 0.06, "Ce": 0.02, "Ga": 0.0}, "lowest_empty_state_shares": {"O": 0.03, "Si": 0.0, "Hf": 0.0, "Ce": 0.97, "Ga": 0.0}, "threshold_shift_V": -0.339, "largest_force_left_eV_per_angstrom": 0.114, "dopants": {"Ce": {"effective_coordination_number": 5.26, "oxygen_bond_angstrom": 2.248, "share_of_its_oxygens_on_Si": 0.33, "share_of_its_oxygens_on_Hf": 0.63}, "Ga": {"effective_coordination_number": 4.26, "oxygen_bond_angstrom": 1.876, "share_of_its_oxygens_on_Si": 0.33, "share_of_its_oxygens_on_Hf": 0.33}}, "Si_O_Si_bridges": 43, "oxygens_on_one_Si": 11, "O_O_bonds": 0}, "structure_from_the_learned_potentials": {"cell_angstrom": [10.5, 10.5, 29.0], "elements": "O O O Si O Si Si Si O O O O O O Si O Si Si O O O O O O Si O Si O O Si Si Si O Si O O O Si Si O O O O O O O O Si O O O Si O Si O O O O O O Si O Si O Si O Si O Si O Si O O O O O O O Hf O O O O O O Hf Hf Hf O Hf O Hf O O Hf O O O O O O O O O O Hf O O Hf O O O O Hf O Hf Hf O O O O Hf O Hf O O Hf O O O Hf Hf O O Hf Hf Hf Hf O Hf Hf O O Hf Ce Ga O Ce Ce Ce O O O O O O Ce O O O O O O O Ga Ce O", "tags": "10100011111111100111100011000101010111110011101110101110000000100111000011211211212212221111122212121121122211221111222221211221111121222221222111111111111111111111111", "positions_angstrom": [[5.266, 8.366, 11.263], [4.009, 0.845, 5.718], [8.117, 1.216, 20.093], [4.506, 9.771, 5.833], [3.148, 3.468, 6.186], [2.521, 4.906, 6.782], [3.364, 4.994, 9.737], [9.196, 2.943, 9.212], [5.255, 10.37, 12.527], [2.575, 8.231, 12.234], [4.993, 7.983, 13.964], [9.56, 6.685, 12.583], [1.934, 4.613, 10.371], [2.876, 5.357, 16.594], [6.035, 0.95, 13.451], [4.399, 2.02, 8.078], [7.486, 9.611, 6.024], [4.15, 2.275, 9.657], [9.128, 3.425, 12.845], [2.555, 2.122, 9.858], [7.717, 8.588, 12.311], [7.993, 0.663, 5.883], [10.472, 0.589, 6.268], [8.596, 8.468, 5.61], [5.031, 10.115, 10.873], [6.168, 6.106, 11.394], [9.773, 7.464, 6.166], [3.448, 8.718, 5.122], [9.188, 4.302, 8.296], [0.217, 0.058, 12.503], [3.411, 1.947, 6.781], [9.128, 3.654, 14.459], [0.634, 7.739, 5.277], [10.054, 6.674, 14.162], [2.069, 1.305, 7.439], [1.506, 10.465, 11.5], [3.541, 9.738, 10.254], [9.165, 8.105, 11.874], [2.244, 9.091, 10.928], [8.15, 2.806, 10.462], [2.666, 6.396, 6.074], [0.243, 10.16, 8.663], [9.363, 8.271, 10.245], [4.475, 3.835, 10.091], [9.609, 0.999, 11.836], [9.349, 5.873, 6.093], [6.077, 9.966, 9.636], [1.527, 3.058, 10.674], [1.387, 8.219, 9.862], [8.902, 1.745, 8.162], [4.897, 1.331, 10.696], [9.834, 4.478, 6.807], [3.812, 6.402, 10.338], [8.569, 2.215, 11.92], [0.101, 2.824, 9.977], [1.863, 9.152, 6.962], [10.144, 7.732, 7.743], [6.03, 9.548, 5.252], [9.42, 3.087, 6.002], [0.948, 4.583, 6.956], [9.185, 1.55, 6.561], [3.348, 5.159, 8.139], [5.303, 7.02, 10.35], [7.209, 9.273, 7.587], [2.166, 7.961, 5.848], [2.387, 2.648, 15.037], [10.489, 8.583, 9.101], [10.217, 9.064, 12.641], [1.078, 0.036, 7.323], [4.611, 9.432, 7.431], [5.838, 8.989, 8.385], [5.655, 7.423, 8.774], [9.615, 5.177, 14.76], [3.57, 0.043, 14.897], [1.49, 4.381, 23.826], [1.351, 9.26, 17.521], [5.99, 2.65, 18.102], [3.929, 0.872, 23.876], [7.269, 2.992, 19.663], [5.58, 0.414, 20.16], [1.526, 2.634, 21.869], [0.828, 0.514, 13.92], [1.489, 0.881, 23.822], [6.742, 7.876, 23.826], [0.312, 0.87, 20.272], [5.367, 4.375, 22.352], [0.119, 4.378, 22.35], [8.035, 6.124, 23.45], [8.949, 6.791, 17.52], [8.645, 8.88, 16.943], [8.543, 2.772, 17.98], [2.13, 5.77, 19.9], [6.33, 0.298, 14.91], [3.932, 4.374, 23.876], [5.367, 0.873, 22.354], [9.18, 0.877, 23.878], [9.211, 7.668, 15.125], [1.528, 9.626, 21.868], [5.028, 4.231, 15.505], [9.183, 4.376, 23.876], [3.593, 5.256, 13.555], [0.159, 7.767, 20.328], [9.498, 2.629, 22.06], [8.114, 4.894, 19.712], [7.172, 10.111, 17.818], [8.033, 9.624, 23.452], [9.503, 9.629, 22.062], [4.25, 2.624, 22.063], [7.594, 9.909, 19.818], [2.605, 8.25, 19.616], [6.777, 6.126, 21.867], [9.501, 6.126, 22.057], [4.327, 9.05, 17.616], [2.608, 7.555, 17.514], [5.409, 7.999, 20.245], [9.589, 6.285, 19.375], [8.032, 2.626, 23.453], [4.252, 9.623, 22.06], [6.778, 9.62, 21.869], [6.742, 4.378, 23.823], [1.491, 7.875, 23.82], [3.013, 7.178, 13.799], [1.528, 6.123, 21.864], [6.447, 6.277, 19.732], [0.34, 4.671, 20.205], [4.252, 6.124, 22.06], [0.116, 0.88, 22.353], [2.858, 3.908, 19.511], [1.194, 2.112, 17.807], [6.842, 6.094, 13.935], [4.23, 9.578, 19.535], [1.742, 2.19, 19.705], [9.183, 7.874, 23.873], [5.619, 4.389, 20.196], [0.119, 7.875, 22.348], [5.37, 7.873, 22.353], [2.783, 6.123, 23.448], [2.782, 2.625, 23.451], [3.932, 7.873, 23.877], [4.986, 9.176, 15.634], [2.783, 9.622, 23.45], [6.775, 2.624, 21.87], [6.739, 0.875, 23.823], [0.884, 9.521, 19.498], [2.936, 1.309, 13.367], [6.327, 7.556, 12.744], [7.564, 3.647, 14.988], [4.48, 4.323, 17.857], [5.758, 4.353, 13.45], [7.673, 1.692, 16.624], [1.143, 6.751, 14.291], [9.823, 2.528, 15.348], [6.252, 5.708, 17.778], [2.769, 0.509, 19.562], [7.282, 1.647, 12.702], [6.794, 8.131, 16.175], [7.526, 6.041, 16.025], [7.976, 7.581, 19.837], [1.688, 2.722, 12.235], [3.811, 6.24, 18.763], [9.429, 9.448, 18.771], [5.015, 2.24, 13.569], [1.065, 6.402, 18.349], [3.243, 7.943, 15.646], [3.101, 4.314, 15.131], [0.845, 1.027, 16.134], [9.317, 0.079, 16.17]]}, "structure_after_r2SCAN": {"cell_angstrom": [10.5, 10.5, 29.0], "elements": "O O O Si O Si Si Si O O O O O O Si O Si Si O O O O O O Si O Si O O Si Si Si O Si O O O Si Si O O O O O O O O Si O O O Si O Si O O O O O O Si O Si O Si O Si O Si O Si O O O O O O O Hf O O O O O O Hf Hf Hf O Hf O Hf O O Hf O O O O O O O O O O Hf O O Hf O O O O Hf O Hf Hf O O O O Hf O Hf O O Hf O O O Hf Hf O O Hf Hf Hf Hf O Hf Hf O O Hf Ce Ga O Ce Ce Ce O O O O O O Ce O O O O O O O Ga Ce O", "tags": "10100011111111100111100011000101010111110011101110101110000000100111000011211211212212221111122212121121122211221111222221211221111121222221222111111111111111111111111", "positions_angstrom": [[5.091, 8.422, 11.23], [4.009, 0.845, 5.718], [7.827, 1.428, 19.997], [4.506, 9.771, 5.833], [3.148, 3.468, 6.186], [2.521, 4.906, 6.782], [3.3, 5.035, 9.73], [9.148, 2.954, 9.198], [5.143, 10.44, 12.499], [2.464, 8.48, 12.291], [4.824, 8.108, 13.954], [9.364, 6.788, 12.531], [1.84, 4.662, 10.292], [2.673, 5.527, 16.434], [5.869, 1.085, 13.383], [4.399, 2.02, 8.078], [7.486, 9.611, 6.024], [4.119, 2.324, 9.644], [8.942, 3.601, 12.777], [2.525, 2.174, 9.878], [7.539, 8.697, 12.227], [7.993, 0.663, 5.883], [10.472, 0.589, 6.268], [8.596, 8.468, 5.61], [4.939, 10.17, 10.838], [6.056, 6.179, 11.404], [9.773, 7.464, 6.166], [3.448, 8.718, 5.122], [9.188, 4.302, 8.296], [0.045, 0.155, 12.454], [3.411, 1.947, 6.781], [8.923, 3.83, 14.388], [0.634, 7.739, 5.277], [9.866, 6.826, 14.104], [2.069, 1.305, 7.439], [1.304, 10.585, 11.416], [3.414, 9.887, 10.25], [8.99, 8.205, 11.806], [2.118, 9.225, 10.919], [8.044, 2.886, 10.399], [2.666, 6.396, 6.074], [0.243, 10.16, 8.663], [9.244, 8.336, 10.187], [4.41, 3.885, 10.119], [9.436, 1.125, 11.851], [9.349, 5.873, 6.093], [6.021, 9.972, 9.636], [1.455, 3.115, 10.637], [1.3, 8.246, 9.92], [8.902, 1.745, 8.162], [4.898, 1.385, 10.656], [9.834, 4.478, 6.807], [3.714, 6.456, 10.318], [8.414, 2.35, 11.886], [0.034, 2.804, 9.982], [1.863, 9.152, 6.962], [10.144, 7.732, 7.743], [6.03, 9.548, 5.252], [9.42, 3.087, 6.002], [0.948, 4.583, 6.956], [9.185, 1.55, 6.561], [3.348, 5.159, 8.139], [5.208, 7.066, 10.333], [7.209, 9.273, 7.587], [2.166, 7.961, 5.848], [2.192, 2.755, 14.96], [10.431, 8.601, 9.098], [10.031, 9.168, 12.585], [1.078, 0.036, 7.323], [4.611, 9.432, 7.431], [5.838, 8.989, 8.385], [5.655, 7.423, 8.774], [9.418, 5.342, 14.727], [3.427, 0.231, 14.862], [1.205, 4.62, 23.705], [1.077, 9.493, 17.417], [5.78, 2.861, 17.996], [3.644, 1.111, 23.755], [7.023, 3.22, 19.57], [5.29, 0.656, 20.036], [1.24, 2.873, 21.748], [0.684, 0.61, 13.861], [1.204, 1.12, 23.702], [6.456, 8.114, 23.706], [0.024, 1.117, 20.148], [5.081, 4.614, 22.232], [-0.167, 4.617, 22.23], [7.749, 6.363, 23.33], [8.743, 7.029, 17.439], [8.433, 9.101, 16.85], [8.318, 3.017, 17.911], [1.881, 5.996, 19.795], [6.156, 0.477, 14.861], [3.646, 4.613, 23.756], [5.081, 1.112, 22.233], [8.894, 1.116, 23.758], [9.029, 7.845, 15.048], [1.242, 9.865, 21.748], [4.812, 4.289, 15.408], [8.897, 4.615, 23.755], [3.437, 5.39, 13.462], [-0.104, 7.995, 20.208], [9.212, 2.868, 21.94], [7.842, 5.136, 19.595], [6.921, 10.343, 17.688], [7.748, 9.863, 23.331], [9.218, 9.868, 21.942], [3.964, 2.863, 21.942], [7.314, 10.128, 19.719], [2.33, 8.481, 19.507], [6.491, 6.366, 21.746], [9.216, 6.365, 21.936], [4.097, 9.267, 17.537], [2.346, 7.796, 17.426], [5.138, 8.246, 20.125], [9.337, 6.502, 19.293], [7.746, 2.865, 23.332], [3.966, 9.862, 21.94], [6.492, 9.859, 21.749], [6.456, 4.617, 23.702], [1.206, 8.114, 23.699], [2.842, 7.314, 13.782], [1.242, 6.362, 21.743], [6.167, 6.52, 19.621], [0.087, 4.89, 20.09], [3.966, 6.363, 21.939], [-0.17, 1.118, 22.232], [2.612, 4.13, 19.415], [0.947, 2.412, 17.689], [6.638, 6.233, 13.926], [3.942, 9.822, 19.44], [1.439, 2.44, 19.591], [8.898, 8.113, 23.752], [5.351, 4.618, 20.068], [-0.167, 8.114, 22.227], [5.084, 8.112, 22.232], [2.497, 6.362, 23.328], [2.496, 2.864, 23.331], [3.646, 8.112, 23.756], [4.802, 9.354, 15.585], [2.497, 9.861, 23.33], [6.49, 2.863, 21.749], [6.453, 1.114, 23.702], [0.61, 9.765, 19.406], [2.779, 1.375, 13.259], [6.155, 7.685, 12.733], [7.358, 3.825, 14.91], [4.222, 4.52, 17.775], [5.576, 4.483, 13.386], [7.431, 1.893, 16.572], [0.956, 6.888, 14.21], [9.615, 2.7, 15.264], [5.974, 5.912, 17.665], [2.459, 0.748, 19.415], [7.123, 1.805, 12.678], [6.618, 8.307, 16.104], [7.347, 6.218, 15.994], [7.702, 7.808, 19.705], [1.578, 2.852, 12.215], [3.55, 6.465, 18.647], [9.163, 9.699, 18.683], [4.827, 2.359, 13.447], [0.83, 6.608, 18.236], [3.017, 8.176, 15.574], [2.897, 4.422, 15.01], [0.65, 1.232, 16.048], [9.108, 0.299, 16.087]]}, "run_times": ["melt and quench of 2 cells with the learned potential PET-MAD, 64 runs (167 atoms): 2,063 to 5,001 s each on 4 vCPUs (AMD EPYC, Intel Xeon).", "r²SCAN relaxation, 128 runs (167 atoms): 434 to 13,799 s each on 16 vCPUs (AMD EPYC, Intel Xeon).", "HSE06 single point, 4 runs (167 atoms): 563 to 1,136 s each on 16 vCPUs (AMD EPYC, Intel Xeon)."]}